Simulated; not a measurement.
{"formula": "Cs2In3Br8", "space_group": "C2/m", "property": "relaxed structure and formation energy", "method": {"name": "r²SCAN+rVV10", "program": "dft"}, "notes": ["A learned potential took the relaxation's first steps, and DFT finished it. No distortion of lower symmetry was looked for, except any that an order of spins or orbitals brings, so the crystal may be unstable against one.", "The hull is built from a list of measured and predicted phases of these elements, in the same method. Most of those were relaxed by a learned potential and then loosely by DFT, which in a few left the potential's cell as it was.", "The states at the Fermi level are averaged over about 0.1 eV.", "A label such as In1 counts that element's sites, in the structure's order.", "The formation energy is relative to bcc Cs, fcc In and solid Br₂.", "Our list of phases has no other structure of this formula, so none was compared."], "caution": "Some of these results are doubtful; see the notes after them.", "structure": {"cell": {"a": 13.632, "b": 7.439, "c": 9.16, "beta": 97.54}, "sites": [["Cs", "4i", 0.3092, 0, 0.8674], ["In", "2a", 0, 0, 0], ["In", "4h", 0, 0.2119, 0.5], ["Br", "4i", 0.1682, 0, 0.1797], ["Br", "4i", 0.3678, 0, 0.5086], ["Br", "8j", 0.0673, 0.254, 0.8249]], "relaxed_in": "r²SCAN+rVV10", "before_relaxation": {"source": "a calculated one from the Alexandria database", "space_group": "C2/m", "cell": {"a": 14.585, "b": 7.638, "c": 9.272, "beta": 97.36}, "sites": [["Cs", "4i", 0.3056, 0, 0.8708], ["In", "2a", 0, 0, 0], ["In", "4h", 0, 0.215, 0.5], ["Br", "4i", 0.1607, 0, 0.1762], ["Br", "4i", 0.3753, 0, 0.514], ["Br", "8j", 0.0663, 0.2497, 0.826]]}}, "values": {"formation_energy_eV_per_atom": -1.252, "energy_above_hull_meV_per_atom": 75, "cohesive_energy_eV_per_atom": 2.89, "band_gap_eV": 0.0, "states_at_fermi_level_per_eV_per_atom": 0.17, "unenhanced_sommerfeld_coefficient_mJ_per_K2_per_mol_of_atoms": 0.41, "density_g_per_cm3": 4.51, "volume_Å3_per_atom": 35.42, "magnetic_order": "none", "dimensions_of_bonding": 3, "is_polar": false, "nearest_neighbours_Å": {"In–Br": 2.64, "Cs–Br": 3.48}, "neighbours": {"Cs": "10 Br at 3.48 to 4.03 Å", "In1": "6 Br (2 at 2.64 and 4 at 2.71 Å) [InBr₆ octahedron]", "In2": "4 Br (2 at 2.81 and 2 at 3.01 Å) and 1 In at 3.15 Å [InBr₄, all to one side, with angles of 81, 90 and 168°]", "Br1": "1 In at 2.64 Å and 3 Cs (1 at 3.65 and 2 at 3.76 Å)", "Br2": "2 In at 2.81 Å (99° apart) and 1 Cs at 3.48 Å", "Br3": "2 In at 2.71 and 3.01 Å (115° apart) and 3 Cs (1 at 3.59, 1 at 3.78 and 1 at 4.03 Å)"}, "lowest_mixture_of_other_formulas": [{"formula": "Cs3In2Br9", "space_group": "P6_3/mmc", "share_of_atoms": 0.718, "formation_energy_eV_per_atom": -1.537, "structure_is_from": "Alexandria"}, {"formula": "In7Br9", "space_group": "Pa-3", "share_of_atoms": 0.205, "formation_energy_eV_per_atom": -0.812, "structure_is_from": "the Materials Project"}, {"formula": "InBr", "space_group": "Cmcm", "share_of_atoms": 0.077, "formation_energy_eV_per_atom": -0.741, "structure_is_from": "the Materials Project"}], "energy_above_that_mixture_meV_per_atom": 75}, "notes_on_the_results": {"notes": ["Through its 6 Br, In1 shares corners with 4 In (In–Br–In 115°). Through its 4 Br, In2 shares an edge with 1 In, and corners with 2 In (In–Br–In 115°). That count leaves out Cs.", "No moments survive from a start with parallel spins. The first, coarse run had moments, which died in the relaxation.", "In our runs, under 1% of the halogen-rich crystals that began from a measured structure were metals without moments. So the real crystal may distort, split its valences or take moments, and have a gap, though HSE06 seldom opened one in such a metal's own structure."], "on_the_method": {"known_error": "On compounds with a large volume per atom in our tests, it missed measured formation enthalpies by 0.06 eV per atom and volumes by 1.7% on average. Its competing phases and elements may have used any of our builds. Put on one zero, their energies agreed within 0.13 meV per atom in nine of ten, but about one magnetic run in fifty ended in another state."}}, "run_times": {"relaxation_and_ground_state": ["The learned potential PET-MAD, first guess at the structure, which DFT may not use (13 atoms): 12 s on 4 vCPUs (AMD EPYC).", "r²SCAN+rVV10 single point, 2 runs (13 atoms): 16 s (48 k-points, light settings) and 24 s (3×3×3 k-mesh, spin-polarised) on 4 vCPUs (Intel Xeon).", "r²SCAN+rVV10 single point (13 atoms, 48 k-points, spin-polarised, light settings): 12 s on 16 vCPUs (Intel Xeon).", "r²SCAN+rVV10 relaxation, 3 runs (13 atoms): from 40 s (240 k-points, 4 steps) to 64 s (90 k-points, spin-polarised, 8 steps) on 16 vCPUs (Intel Xeon), summing to 2.5 min.", "r²SCAN+rVV10 single point with band energies (13 atoms, 120 k-points, bands at 168 k-points): 32 s on 16 vCPUs (Intel Xeon).", "Together these used 56 vCPU-minutes."]}}